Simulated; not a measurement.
{"formula": "YBiTe3", "space_group": "R3m", "property": "infrared spectrum", "method": {"name": "r²SCAN+rVV10, from the harmonic vibrations at Γ and the Born charges, with the response to a field in r²SCAN", "program": "dft", "known_error": "In our tests of r²SCAN on 200 measured infrared and Raman lines of 41 crystals, half of the frequencies were within 1.6% and nine in ten within 7%, soft ones worst, but no intensity was compared with a measurement."}, "notes": ["By symmetry, the optical modes are 4A1 + 4E, seen in both Raman and infrared spectra.", "Only a few kinds of bond are examined in naming a mode's motion, so it may also stretch others.", "The lines are at their harmonic, transverse frequencies. Stability away from Γ wasn't calculated. Intensities are areas, averaged over directions and for a mole of the formula as it's written. A relative one has the largest as 100. Brackets give the direction of the field that is absorbed. Only the main shares of the kinetic energy are given.", "r²SCAN can greatly overstate the polar distortion of a salt of Pb or Bi, and the frequencies and the static permittivity may then be well off.", "The remaining notes are on the crystal's structure and ground state.", "The ground state's two gaps alone don't show whether spin–orbit coupling has inverted the bands.", "Without spin–orbit coupling, the gap in r²SCAN+rVV10 of a compound of Pb, Bi or Po can be far wider than the real one, as it is in PbTe and Bi₂Te₃.", "With spin–orbit coupling a gap in r²SCAN+rVV10 is usually too narrow, unless the bands are inverted, so it needn't be nearer the real one than the gap without."], "caution": "Some of these results are doubtful; see the notes after them.", "values": {"infrared_active_lines": 8, "strongest_line_cm-1": 144, "its_intensity_km_per_mol": 527, "total_intensity_km_per_mol": 1434, "highest_polar_longitudinal_frequency_cm-1": 194, "lines": [{"frequency_cm-1": 39, "symmetry": "E (⊥ c)", "relative_intensity": 20, "raman_active": true, "kinetic_energy": "Te 44%, Bi 41%, Y 15%"}, {"frequency_cm-1": 65, "symmetry": "A1 (∥ c)", "relative_intensity": 9, "raman_active": true, "kinetic_energy": "Te 64%, Bi 27%"}, {"frequency_cm-1": 86, "symmetry": "E (⊥ c)", "relative_intensity": 67, "raman_active": true, "kinetic_energy": "Te 87%", "motion": "stretches Bi–Te and Y–Te"}, {"frequency_cm-1": 110, "symmetry": "E (⊥ c)", "relative_intensity": 44, "raman_active": true, "kinetic_energy": "Te 79%, Bi 20%", "motion": "stretches Bi–Te"}, {"frequency_cm-1": 118, "symmetry": "A1 (∥ c)", "relative_intensity": 4, "raman_active": true, "kinetic_energy": "Te 99%"}, {"frequency_cm-1": 144, "symmetry": "E (⊥ c)", "relative_intensity": 100, "raman_active": true, "kinetic_energy": "Y 66%, Te 34%", "motion": "stretches Y–Te"}, {"frequency_cm-1": 152, "symmetry": "A1 (∥ c)", "relative_intensity": 2, "raman_active": true, "kinetic_energy": "Te 58%, Bi 42%", "motion": "stretches Bi–Te"}, {"frequency_cm-1": 183, "symmetry": "A1 (∥ c)", "relative_intensity": 27, "raman_active": true, "kinetic_energy": "Y 76%, Te 23%", "motion": "stretches Y–Te"}]}, "structure": {"cell": {"a": 4.367, "c": 31.336}, "sites": [["Y", "3a", 0, 0, 0], ["Bi", "3a", 0, 0, 0.2024], ["Te", "3a", 0, 0, 0.385], ["Te", "3a", 0, 0, 0.6053], ["Te", "3a", 0, 0, 0.8155]], "relaxed_in": "r²SCAN+rVV10", "starting_structure": "a calculated one from the Materials Project"}, "ground_state": {"method": "r²SCAN+rVV10", "program": "dft", "energy_above_hull_meV_per_atom": 26, "magnetic_order": "none"}, "notes_on_the_results": {"notes": ["The Born charges, as means over directions and each element's atoms, are 3.74 for Y, 4.44 for Bi and −2.73 for Te. A line's dipole needn't follow from the mean Born charges, since their principal values run from 2.69 to 4.27 for Y, from 1.96 to 5.69 for Bi and from −4.01 to 0.79 for Te.", "Spin–orbit coupling more than halves the gap in r²SCAN+rVV10, so these values, which leave it out, may be far off."]}, "run_times": {"this_property": ["r²SCAN+rVV10 finite-difference Γ-point phonons with their ground state (5 atoms, 144 k-points): 69 s on 4 vCPUs (Intel Xeon Platinum 8488C).", "r²SCAN DFPT permittivity and Born charges with their ground state (5 atoms, 144 k-points, further k-points of its own for the field's response): 56 s on 4 vCPUs (AMD EPYC).", "Together these used 8.3 vCPU-minutes."]}}